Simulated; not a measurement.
{"formula": "K3PaS8", "space_group": "I-42m", "property": "band gap", "method": {"name": "HSE06, without phonons or spin–orbit coupling, but for the values that name the coupling", "program": "dft", "known_error": "In our three tests on gaps that end in an empty f level, HSE06 without spin–orbit coupling lay 0 to 1.1 eV above the measured optical gap."}, "notes": ["The change that spin–orbit coupling makes to the gap is from HSE06 made self-consistent with it.", "Coordinates of k are in the reciprocal axes of the conventional cell.", "The remaining notes are on the crystal's structure and ground state.", "Few compounds of Pa have been made, so a missing competing phase is likelier than usual."], "values": {"band_gap_eV": 2.65, "gap_type": "indirect", "valence_top_at": "zone-boundary point k = (0.5, 0.5, 0)", "conduction_bottom_at": "Γ", "least_direct_gap_eV": 2.72, "least_direct_gap_at": "zone-boundary point k = (0.5, 0.5, 0)", "band_gap_with_spin_orbit_eV": 2.49, "gap_type_with_spin_orbit": "indirect, but nearly direct", "least_direct_gap_with_spin_orbit_eV": 2.52}, "structure": {"cell": {"a": 8.283, "c": 9.49}, "sites": [["K", "2a", 0, 0, 0], ["K", "4d", 0, 0.5, 0.25], ["Pa", "2b", 0, 0, 0.5], ["S", "8i", 0.1466, 0.1466, 0.2817], ["S", "8i", 0.2304, 0.2304, 0.4765]], "relaxed_in": "r²SCAN+rVV10", "starting_structure": "a guess, made by putting other elements into a known structure and scaling its cell"}, "ground_state": {"method": "r²SCAN+rVV10", "program": "dft", "energy_above_hull_meV_per_atom": 0, "band_gap_eV": 1.74, "band_gap_with_spin_orbit_eV": 1.55, "magnetic_order": "none"}, "run_times": {"this_property": ["HSE06 single point with band energies, 2 runs (12 atoms): 34 s (16 k-points, bands at 1 k-point) and 44 s (3×3×3 k-mesh, bands at 4 k-points) on 16 vCPUs (Intel Xeon).", "HSE06+SOC single point with band energies (12 atoms, 16 k-points, bands at 1 k-point): 2.3 min on 16 vCPUs (Intel Xeon).", "Together these used 58 vCPU-minutes."]}}